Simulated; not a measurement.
{"formula": "Cd2SnO4", "space_group": "Pbam", "property": "the gap and the moments in a hybrid functional", "method": {"name": "a hybrid functional, starting from the crystal as relaxed in r²SCAN", "program": "dft", "settings": {"hybrid": "r2SCANh"}, "run_in": "r²SCANh", "as_run": ["The DFT code calculated the crystal as relaxed in r²SCAN, with no atom moved, in r²SCANh, which has 10% exact exchange at every range, with the rest of exchange and correlation from r²SCAN."], "in_general": "Bands and any moments are made self-consistent in the hybrid from the ground state's magnetic order, with atoms held and without spin–orbit coupling. The less a crystal screens, the more exact exchange it needs. In our tests against 125 nonmagnetic solids' measured gaps, HSE06 was mostly nearer where PBE0 gave under 5 eV, which averaged 0.5 too wide. PBE0 was nearer above. Beyond 6.5 eV both fell short. The DFT code gives the levels and the moments, and our own scripts find the band edges among them."}, "notes": ["The DFT code calculated the crystal as relaxed in r²SCAN, with no atom moved, in r²SCANh, which has 10% exact exchange at every range, with the rest of exchange and correlation from r²SCAN."], "structure": {"cell": {"a": 5.586, "b": 9.935, "c": 3.2}, "sites": [["Cd", "4g", 0.06, 0.3233, 0], ["Sn", "2b", 0, 0, 0.5], ["O", "4g", 0.2343, 0.0408, 0], ["O", "4h", 0.1361, 0.8082, 0.5]], "relaxed_in": "r²SCAN", "starting_structure": "a measured one from the Crystallography Open Database"}, "values": {"band_gap_by_r²SCANh_in_eV": 1.9}, "notes_on_the_results": {"notes": ["Band gap (r²SCANh): 1.90 eV, indirect, from the zone-boundary point k = (0, 0, 0.5) to Γ. The least direct gap is 1.93 eV, at Γ. r²SCAN's own gap is 1.13 eV, and its least direct gap is 1.15 eV. Here k is in the reciprocal axes of the conventional cell."]}, "run_times": {"this_calculation": ["r²SCANh single point with band energies (14 atoms, 135 k-points, bands at 7 k-points): 59 s on 16 vCPUs (Intel Xeon)."]}}